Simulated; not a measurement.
{"formula": "Mg14TiCu", "space_group": "P-6m2", "property": "magnetic ground state among collinear orders", "method": {"name": "r²SCAN", "program": "dft", "known_error": "On metals with no moment on V to Ni or in an f shell in our tests, it told rightly whether a magnet has a net moment or is an antiferromagnet in 4 of 7, gave moments to 7 of 18 that have no magnetic order, and made weak magnets' moments several times too large. Its competing phases and elements may have used any of our builds. Put on one zero, their energies agreed within 0.13 meV per atom in nine of ten, but about one magnetic run in fifty ended in another state."}, "notes": ["The moments are spins alone, and a site's is that within a sphere whose radius is about 0.4 of its atom's shortest bond.", "r²SCAN can give a metal moments that are too large, or that the real one lacks, and can choose the wrong order."], "caution": "Some of these results are doubtful; see the notes after them.", "structure": {"cell": {"a": 6.264, "c": 9.96}, "sites": [["Mg", "2g", 0, 0, 0.2433], ["Mg", "3j", 0.8297, 0.1703, 0], ["Mg", "3k", 0.8354, 0.1646, 0.5], ["Mg", "6n", 0.4936, 0.5064, 0.2563], ["Ti", "1c", "1/3", "2/3", 0], ["Cu", "1d", "1/3", "2/3", 0.5]], "relaxed_in": "r²SCAN", "starting_structure": "a calculated one from the Alexandria database"}, "values": {"magnetic_order": "antiferromagnetic", "kind_of_order_is_decided_in_this_method": true, "net_moment_μB_per_formula_unit": 0.0, "site_moments_μB": {"Ti": [1.57, -1.57]}, "list_of_orders": [{"order": "the ground state's order (spins opposed in 2/3 of the Ti–Ti pairs at 6.25 Å and all at 9.97 Å)", "energy_meV_per_magnetic_atom": -95}, {"order": "spins opposed in none of the Ti–Ti pairs at 6.25 Å and all at 9.97 Å", "energy_meV_per_magnetic_atom": -76}, {"order": "spins opposed in 2/3 of the Ti–Ti pairs at 6.25 Å and none at 9.97 Å", "energy_meV_per_magnetic_atom": -73}, {"order": "parallel spins (1.1 μB on Ti)", "energy_meV_per_magnetic_atom": 0}]}, "ground_state": {"method": "r²SCAN", "program": "dft", "energy_above_hull_meV_per_atom": 78}, "notes_on_the_results": {"notes": ["By their coarse meshes of k-points, the list's energies can be several meV off.", "Spins are opposed in 2/3 of the Ti–Ti pairs at 6.26 Å. The spins form alternating (101) layers, 4.8 Å apart.", "This is the lowest state found from five collinear starts. The list's distances and energies, per Ti, are from rougher runs with fewer k-points, on the structure relaxed from parallel spins. With the two compared states relaxed and with the full k-points, this state lies 82 meV per Ti below parallel spins. The list leaves out the state without moments, which lies at +33."]}}